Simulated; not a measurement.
{"formula": "Ti3Ni5", "space_group": "Ibam", "property": "optical response and colour of a metal", "method": {"name": "r²SCAN", "program": "dft", "known_error": "In our tests on 21 metals, its reflectance near 633 nm missed the measured one by 4 percentage points in the median, but by 19 to 28 in copper, TiN and AuAl₂, and in an earlier test by 38 in VN."}, "notes": ["The spectrum is that of independent particles, without local fields or spin–orbit coupling. The free electrons' damping isn't calculated, but taken as 0.1 eV. The transitions between bands are smeared by 0.1 eV, and their lifetimes, which would smooth peaks and dips, are left out.", "A reflectance is a flat surface's at normal incidence, and the colour is that of its mirror reflection in daylight. They and ε are means over polarisations. The film is free-standing and has that mean ε, and the sunlight is AM1.5G. The sphere is far smaller than the wavelength, and a value for a range is a mean over photon energy.", "The lowest plasmon is taken as the first energy at which ε₁ rises through zero with an ε₂ under 2, or under 5 if that zero is sharp. The strongest peak of energy loss can lie far higher. Over 8 eV ε₁ often grazes zero, so the plasmon can be many eV wide, and another zero could have counted. Its energy hasn't been tested against measurement."], "values": {"unscreened_plasma_energy_of_free_electrons_eV": 2.51, "least_unscreened_plasma_energy_over_polarisations_eV": 2.14, "polarisation_of_plasmon_and_onset": "along a", "lowest_plasmon_eV": 13.55, "interband_onset_eV": null, "reflectance_percent": {"450 nm": 57, "550 nm": 54, "633 nm": 54, "650 nm": 54}, "permittivity_at_633_nm": {"ε1": 11, "ε2": 27}, "interband_ε2": {"0.5 eV": 59, "0.75 eV": 37, "1 eV": 33, "1.25 eV": 29, "1.5 eV": 25, "2 eV": 27, "3 eV": 24, "5 eV": 11}, "colour_CIELAB": {"L*": 79, "a*": 1, "b*": -3, "C*": 3}, "sunlight_absorbed_by_an_opaque_piece_percent": 44, "daylight_through_a_10_nm_film_percent": 16, "width_of_hyperbolic_range_eV": 0.0, "absorption_of_a_small_sphere_in_water_um2_per_um3": {"400 to 700 nm": 9.0, "700 to 1350 nm": 4.0}, "mean_interband_ε2_from_800_to_2500_nm": 34}, "structure": {"cell": {"a": 5.04, "b": 10.153, "c": 7.748}, "sites": [["Ti", "4a", 0, 0, 0.25], ["Ti", "8j", 0.2031, 0.3537, 0], ["Ni", "4b", 0.5, 0, 0.25], ["Ni", "8g", 0, 0.2497, 0.25], ["Ni", "8j", 0.2142, 0.1078, 0]], "relaxed_in": "r²SCAN", "starting_structure": "a guess, made by putting other elements into another crystal's structure, and relaxing or resizing it with learned potentials"}, "ground_state": {"method": "r²SCAN", "program": "dft", "energy_above_hull_meV_per_atom": 42, "magnetic_order": "none"}, "notes_on_the_results": {"notes": ["The free electrons' plasma energy is 2.51 eV (3.0 along a, 2.3 along b and 2.1 along c). The plasmon is given for light polarised along a, where the crystal conducts best. That polarisation's ε₁ first rises through zero at 0.85 eV, but with an ε₂ of 23 that is too damped to count as a plasmon. The lowest zero that is sharp, or has little loss, is the plasmon at 13.55 eV.", "For light polarised along a, the ε₂ of the transitions between bands is already over 1 at 0.3 eV, the lowest energy that is looked at, so no onset is given. A clear window, in which it stays under 1 just above the plasmon, is looked for only where the plasmon lies under 5 eV.", "The absorption of a small sphere of it in water has no strong, clear peak between 0.5 and 5 eV, but rises to 45 μm² per μm³ by 5 eV. The sphere's plasmon needs ε₁ near −3.5 and a small ε₂.", "From 0.3 eV, the lowest energy that is looked at, to 0.84 eV, ε₁ is negative for one polarisation and positive for another, and that is the widest of several such stretches. But to count as hyperbolic it has to be larger in size than ε₂ in both, and no such range is 0.05 eV wide. Within that stretch it comes nearest at 0.56 eV, where ε is −25 + 56i along a, −6.1 + 63i along b and 25 + 49i along c.", "The remaining notes are on the crystal's structure and ground state.", "Another structure of this formula, one built by analogy with a form of Ti₃Pd₅, in space group P4/mmm, lies 11 meV per atom below the crystal."]}, "run_times": {"this_property": ["r²SCAN single point with independent-particle optics (16 atoms, 288 k-points, 144-point k-mesh for the optics, 272 bands, k·p interpolation between the k-points): 4.3 min on 4 vCPUs (Intel Xeon)."]}}